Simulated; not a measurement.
{"formula": "Bi2MnF12", "space_group": "P1", "property": "electric field gradients and quadrupole couplings", "method": {"name": "r²SCAN+U (U = 1.7 eV on Mn)", "program": "dft", "known_error": "In our tests on 74 crystals, none a known magnet or with a U, 83 quadrupole couplings lay typically 10% from the measured ones, but small ones can be far off, and in four salts with nearly degenerate d orbitals Fe's Mössbauer splittings were mostly 1.6 to 3 times too large."}, "notes": ["The gradients are for atoms at rest. Vzz is the tensor's principal value of largest size. A coupling is the size of eQVzz/h, for the isotope's tabulated quadrupole moment Q (Stone, IAEA, INDC(NDS)-0833, 2021, and for Bi arXiv:2503.19488). A site's number counts its element's sites in the structure's order. The gradients are calculated with harder PAW data than usual, which can change the gradients at elements other than Bi by about a tenth.", "Spin–orbit coupling is left out, which can move the gradients at and beside Bi. In our tests it moved some heavy elements' by next to nothing, and Bi's in Bi₂Se₃ by over half.", "The gradients are those of the magnetic state, whose order, uneven filling of the orbitals or slight distortion can give a site a gradient or an asymmetry that the structure's symmetry forbids. Where it makes a site's atoms differ, the largest is given. An NQR line leaves out the hyperfine field of that order, which would split it.", "The remaining notes are on the crystal's structure and ground state.", "In our tests on five chlorides and bromides, the gap in r²SCAN with a U was up to 1.5 eV too narrow. We have tested no fluoride, whose gap may be several eV too narrow.", "r²SCAN+U can choose the wrong magnetic order, or give one to a crystal that really has none."], "caution": "The crystal's structure or ground state is in some doubt; see the notes after the results.", "values": {"sites": {"Bi1": {"Vzz_1e21_V_per_m2": -70.8, "asymmetry": 0.3, "Vzz_axis": "towards a neighbouring F", "isotope": "209Bi", "quadrupole_coupling_size_MHz": 723, "highest_NQR_line_MHz": 120}, "Bi2": {"Vzz_1e21_V_per_m2": 37.4, "asymmetry": 0.75, "Vzz_axis": "towards a neighbouring F", "isotope": "209Bi", "quadrupole_coupling_size_MHz": 381, "highest_NQR_line_MHz": 60.5}, "Mn": {"Vzz_1e21_V_per_m2": -6.77, "asymmetry": 0.26, "isotope": "55Mn", "quadrupole_coupling_size_MHz": 54.0, "highest_NQR_line_MHz": 16.0}, "F1": {"Vzz_1e21_V_per_m2": 16.3, "asymmetry": 0.28}, "F2": {"Vzz_1e21_V_per_m2": 17.9, "asymmetry": 0.27}, "F3": {"Vzz_1e21_V_per_m2": 11.3, "asymmetry": 0.21}, "F4": {"Vzz_1e21_V_per_m2": 24.5, "asymmetry": 0.02}, "F5": {"Vzz_1e21_V_per_m2": 17.4, "asymmetry": 0.16}, "F6": {"Vzz_1e21_V_per_m2": 11.8, "asymmetry": 0.46}, "F7": {"Vzz_1e21_V_per_m2": 19.5, "asymmetry": 0.18}, "F8": {"Vzz_1e21_V_per_m2": 19.9, "asymmetry": 0.09}, "F9": {"Vzz_1e21_V_per_m2": 16.6, "asymmetry": 0.02}, "F10": {"Vzz_1e21_V_per_m2": 14.5, "asymmetry": 0.01}, "F11": {"Vzz_1e21_V_per_m2": 18.7, "asymmetry": 0.09}, "F12": {"Vzz_1e21_V_per_m2": 20.3, "asymmetry": 0.12}}}, "structure": {"cell": {"a": 5.171, "b": 5.176, "c": 8.285, "alpha": 101.7, "beta": 97.57, "gamma": 108.77}, "sites": [["Bi", "1a", 0, 0, 0], ["Bi", "1a", 0.3809, -0.0401, 0.6522], ["Mn", "1a", 0.7003, 0.5283, 0.3178], ["F", "1a", 0.0134, 0.7588, 0.7196], ["F", "1a", 0.0876, 0.6926, 0.4176], ["F", "1a", 0.1988, 0.7416, 0.0536], ["F", "1a", 0.2312, 0.2201, 0.5634], ["F", "1a", 0.3335, 0.3553, 0.2193], ["F", "1a", 0.3668, 0.208, 0.8892], ["F", "1a", 0.5128, 0.7297, 0.7919], ["F", "1a", 0.6026, 0.7725, 0.4848], ["F", "1a", 0.6736, 0.2853, 0.4384], ["F", "1a", 0.754, 0.796, 0.1992], ["F", "1a", 0.7855, 0.313, 0.1558], ["F", "1a", 0.7799, 0.2187, 0.7466]], "relaxed_in": "r²SCAN+U (U = 1.7 eV on Mn)", "starting_structure": "a calculated one from the Open Quantum Materials Database"}, "ground_state": {"method": "r²SCAN+U", "program": "dft", "energy_above_hull_meV_per_atom": 28, "magnetic_order": "ferromagnetic", "kind_of_order_is_decided_in_this_method": false}, "notes_on_the_results": {"notes": ["By Löwdin's projections, Bi1's p orbital along the axis of Vzz holds 0.46 electrons, and the two across it 0.38 each on average; Bi2's p orbital along the axis of Vzz holds 0.45 electrons, and the two across it 0.46 each on average. These counts move charge from anions to cations, so they compare only between sites with like neighbours, and to about 0.03 electron. In our tests an imbalance of under 0.2 electron followed the gradient poorly.", "The remaining notes are on the crystal's structure and ground state.", "The crystal's relaxation moved far from the starting structure.", "Learned potentials relaxed some other structures of this formula and put them higher, and DFT didn't calculate them, so one may still be lower.", "The magnetic order is undecided, since the lowest states are too close to rank with confidence.", "The gap depends on the order: in r²SCAN+U and on the same k-points, another state, with opposed spins and no net moment, has a gap that is 0.05 eV wider."]}, "run_times": {"this_property": ["r²SCAN+U single point with electric field gradients (15 atoms, 196 k-points, spin-polarised, 800 eV cutoff): 2.2 min on 16 vCPUs (AMD EPYC).", "r²SCAN+U single point (15 atoms, 196 k-points, spin-polarised): 70 s on 16 vCPUs (AMD EPYC).", "Together these used 54 vCPU-minutes."]}}